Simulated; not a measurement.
{"formula": "RbTlNpF6", "space_group": "P-31c", "property": "band gap", "method": {"name": "HSE06, without phonons or spin–orbit coupling", "program": "dft", "known_error": "We have no test on such magnets, and in our tests on four magnetic dioxides of actinides HSE06 missed the measured gap by 0.3 eV on average."}, "notes": ["Whether the gap is direct is judged in the zone of the magnetic cell, which is twice as large as the crystal's primitive cell and folds its bands.", "Spin–orbit coupling, which is left out, splits a partly filled f shell, and may change this gap markedly.", "The remaining notes are on the crystal's structure and ground state.", "A partly filled 5f shell has several states in r²SCAN, and a calculation can end in one that is up to 0.1 eV per atom above the lowest, with another gap and another ranking of the magnetic orders.", "The ground state's moments on neptunium are the spins alone, without the orbital moments that spin–orbit coupling brings. The real moments on neptunium, and their order, may be quite different, or they may vanish.", "r²SCAN puts the filled 5f levels of neptunium too high and the empty ones too low, so the real gap may be much wider than r²SCAN's, as it was by 1.5 to 2 eV in our tests of three dioxides.", "r²SCAN can choose the wrong magnetic order, or give one to a crystal that really has none."], "caution": "Some of these results are doubtful; see the notes after them.", "values": {"band_gap_eV": 4.14, "gap_type": "direct", "least_direct_gap_eV": 4.14, "band_gap_with_spin_orbit_eV": null}, "structure": {"cell": {"a": 6.937, "c": 9.07}, "sites": [["Rb", "2c", "1/3", "2/3", 0.25], ["Tl", "2b", 0, 0, 0], ["Np", "2d", "2/3", "1/3", 0.25], ["F", "12i", 0.0715, 0.3997, 0.6218]], "relaxed_in": "r²SCAN", "starting_structure": "a calculated one from the Alexandria database"}, "ground_state": {"method": "r²SCAN", "program": "dft", "energy_above_hull_meV_per_atom": 60, "band_gap_eV": 1.99, "band_gap_with_spin_orbit_eV": 1.89, "magnetic_order": "antiferromagnetic"}, "notes_on_the_results": {"notes": ["HSE06's state is the lower of two that were found with the d or f orbitals filled differently, by 16 meV per atom.", "HSE06 with spin–orbit coupling isn't set up here for magnets. The change that the coupling makes in r²SCAN would leave a gap of 4.04 eV, but what it does to this partly filled shell there needn't hold in HSE06.", "The remaining notes are on the crystal's structure and ground state.", "The ground state's band edges weren't searched for again with spin–orbit coupling, so its gap with that may be too wide."]}, "run_times": {"this_property": ["HSE06 single point with band energies, 2 runs (36 atoms, 12 k-points, bands at 7 k-points, spin-polarised): 11 to 12 min each on 32 vCPUs.", "PBEsol+U single point, 2 runs (36 atoms, 4 k-points, spin-polarised): 19 to 46 s each on 4 vCPUs (Intel Xeon).", "PBEsol+U single point (36 atoms, 4 k-points, spin-polarised): 94 s on 16 vCPUs (Intel Xeon).", "PBEsol+U search for the lowest filling of the orbitals (36 atoms, 4 k-points, spin-polarised, light settings): 8.1 min on 4 vCPUs (Intel Xeon).", "Together these used 13 vCPU-hours."]}}